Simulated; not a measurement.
{"formula": "Ca2Zn2Ga", "space_group": "Immm", "property": "plasma frequency and Fermi velocity", "method": {"name": "r²SCAN", "program": "The DFT code and BoltzTraP2 26.3.1", "known_error": "In our tests on 28 metals, its plasma frequencies missed the measured ones by 13% in the median and were mostly too high, most of all in the magnets Fe and FeSn, at 1.7 and 2.6 times the measured."}, "notes": ["BoltzTraP2 interpolated the bands from 308 irreducible k-points. The sums over the Fermi surface are at 300 K, without spin–orbit coupling. The plasma frequency is Drude's, unscreened. All electrons are taken to have one mean free path λ, which isn't calculated. Correlations that make electrons heavier are left out."], "values": {"plasma_frequency_eV": 4.49, "rms_fermi_velocity_1e5_m_per_s": 6.8, "resistivity_times_mean_free_path_1e-16_ohm_m2": 17.4, "lowest_plasma_frequency_eV": 3.81, "highest_plasma_frequency_eV": 5.04, "resistivity_times_mean_free_path_along_best_axis_1e-16_ohm_m2": 14.4, "resistivity_times_mean_free_path_along_worst_axis_1e-16_ohm_m2": 20.0}, "structure": {"cell": {"a": 4.393, "b": 5.365, "c": 9.448}, "sites": [["Ca", "4i", 0, 0, 0.3043], ["Zn", "4g", 0, 0.2608, 0], ["Ga", "2b", 0, 0.5, 0.5]], "relaxed_in": "r²SCAN", "starting_structure": "a calculated one from the Alexandria database"}, "ground_state": {"method": "r²SCAN", "program": "dft", "energy_above_hull_meV_per_atom": 24, "magnetic_order": "none"}, "notes_on_the_results": {"notes": ["The plasma frequency is 5.04 eV along a, 4.55 along b and 3.81 along c, with a root mean square of 4.49. On their own k-mesh, these sums have 0.37 states per eV and atom at the Fermi level.", "The resistivity times λ is 14.4 × 10⁻¹⁶ Ω m² along a, 18.7 along b and 20.0 along c, with a harmonic mean of 17.4."]}, "run_times": {"this_property": ["r²SCAN single point with band energies, 3 runs (5 atoms, 432 k-points): from 19 s (bands at 132 k-points) to 31 s (bands at 320 k-points) on 4 vCPUs (Intel Xeon), summing to 78 s.", "BoltzTraP2, band interpolation and Boltzmann transport, 2 runs (5 atoms, 4 bands): 6 s (132 irreducible k-points) and 6 s (308 irreducible k-points) on 4 vCPUs (AMD EPYC).", "Together these used 6.0 vCPU-minutes."]}}